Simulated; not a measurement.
{"formula": "BeRe2O8", "space_group": "P-3m1", "property": "electric field gradients and quadrupole couplings", "method": {"name": "r²SCAN+rVV10", "program": "dft", "known_error": "In our tests on 74 crystals, 83 quadrupole couplings of various elements lay typically 10% from the measured ones, and within 25% four times in five, though small ones can be far off."}, "notes": ["The gradients are for atoms at rest. Vzz is the tensor's principal value of largest size. A coupling is the size of eQVzz/h, for the isotope's tabulated quadrupole moment Q (Stone, IAEA, INDC(NDS)-0833, 2021). A site's number counts its element's sites in the structure's order. The gradients are calculated with harder PAW data than usual, which can change the gradients at elements other than Re by about a tenth.", "Spin–orbit coupling is left out, which can move the gradients at and beside Re. In our tests it moved some heavy elements' by next to nothing, and Bi's in Bi₂Se₃ by over half.", "The remaining notes are on the crystal's structure and ground state.", "The gap in r²SCAN+rVV10 is typically 20 to 30% too narrow, by our tests."], "structure": {"cell": {"a": 5.363, "c": 5.99}, "sites": [["Be", "1a", 0, 0, 0], ["Re", "2d", "1/3", "2/3", 0.2736], ["O", "2d", "1/3", "2/3", 0.5601], ["O", "6i", 0.1583, 0.8417, 0.1767]], "relaxed_in": "r²SCAN+rVV10", "starting_structure": "a calculated one, made by putting other elements into a structure from the Materials Project or the Crystallography Open Database and relaxing it with the learned potential PET-OMat"}, "values": {"sites": {"Be": {"Vzz_1e21_V_per_m2": -0.005, "asymmetry": 0.0, "isotope": "9Be", "quadrupole_coupling_size_MHz": 0.0066, "highest_NQR_line_MHz": 0.0033}, "Re": {"Vzz_1e21_V_per_m2": -1.07, "asymmetry": 0.0, "Vzz_axis": "along c (towards a neighbouring O)", "isotope": "187Re", "quadrupole_coupling_size_MHz": 50.0, "highest_NQR_line_MHz": 15.0}, "O1": {"Vzz_1e21_V_per_m2": 2.56, "asymmetry": 0.0, "isotope": "17O", "quadrupole_coupling_size_MHz": 1.59, "highest_NQR_line_MHz": 0.476}, "O2": {"Vzz_1e21_V_per_m2": 4.36, "asymmetry": 0.2, "isotope": "17O", "quadrupole_coupling_size_MHz": 2.7, "highest_NQR_line_MHz": 0.804}}}, "ground_state": {"method": "r²SCAN+rVV10", "program": "dft", "energy_above_hull_meV_per_atom": 35, "magnetic_order": "none"}, "notes_on_the_results": {"notes": ["By Löwdin's projections, Re's d orbitals hold 4.56 electrons, and dxy + dx²−y² − (dxz + dyz)/2 − dz² is −0.05, with z along the axis of Vzz. These counts move charge from anions to cations, so they compare only between sites with like neighbours, and to about 0.03 electron. A positive imbalance makes Vzz more positive, but uneven p orbitals, which aren't counted, often outweigh it."]}, "run_times": {"this_property": ["r²SCAN+rVV10 single point with electric field gradients (11 atoms, 336 k-points, 800 eV cutoff): 45 s on 4 vCPUs (Intel Xeon).", "r²SCAN+rVV10 single point (11 atoms, 336 k-points): 23 s on 4 vCPUs (Intel Xeon).", "Together these used 4.5 vCPU-minutes."]}}